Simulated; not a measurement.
{"formula": "RhIr4", "space_group": "I4/m", "property": "Bader charges", "method": {"name": "r²SCAN, with Bader's analysis of the density", "program": "our DFT code", "known_error": "In our tests on over 100 crystals, our DFT code's and VASP's mean charges of an element differed by 0.01 e in the median, and by about 0.3 e at most, in perchlorates, where our DFT code's match a calculation with all the electrons."}, "notes": ["A Bader charge is not an oxidation state: in a salt it's usually smaller, and in an alloy it also counts how the atoms share the space.", "Our own script averages the atoms' charges, and gives any maximum of the density on a bond between two like atoms of a non-metal or metalloid to those atoms.", "Electrons between the atoms, as in an electride, count as an atom's unless the density has a maximum there.", "The values leave out spin–orbit coupling."], "values": {"mean_charges_e": {"Rh": 0.13, "Ir": -0.03}, "mean_basin_volumes_Å3": {"Rh": 12.8, "Ir": 14.4}}, "structure": {"cell": {"a": 6.065, "c": 3.832}, "sites": [["Rh", "2a", 0, 0, 0], ["Ir", "8h", 0.1997, 0.4009, 0]], "relaxed_in": "r²SCAN", "starting_structure": "a calculated one from the Alexandria database"}, "ground_state": {"method": "r²SCAN", "program": "our DFT code", "energy_above_hull_meV_per_atom": 2, "magnetic_order": "none"}, "run_times": {"this_property": ["Our DFT code, r²SCAN single point with Bader charges (5 atoms, 1,215 k-points): 15 s on 4 vCPUs (AMD EPYC)."]}}